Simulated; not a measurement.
{"step": "CF3C(O)2CHC(CF3)O* → CHC(CF3)O* + CF3C(O)O*", "face": "Ir(211)", "about": "Part of a network of reactions for the thermal atomic layer deposition of Ir on itself. The slab was cut from the crystal at rev-vdW-DF2's lattice (a = 3.859 Å), and is 8.5 Å thick, with its lowest 50% of atoms held. It has (111) terraces three atoms wide, between (100) steps. In rev-vdW-DF2's tests of this slab with Cl, CO and an adatom, a finer k-mesh than the energies' moved an energy of adsorption by up to 0.008 eV (0.4%), a wider cell (where the site was the same) by 0.009 eV (0.5%), and more held layers by 0.02 eV (1.2%), where the percentages are of those energies' mean size.", "method": "Plane-wave PAW DFT in our DFT code. rev-vdW-DF2 made the structures and vibrations, from starts that learned potentials proposed, and r²SCAN+rVV10, optB88-vdW and RPBE are single points on those structures. optB88-vdW is close kin to rev-vdW-DF2, so their agreement shows little, and RPBE has no dispersion, so it binds large fragments too weakly. A star marks what is adsorbed. Each fragment is alone in its cell on a clean face, where a film that grows is crowded and rough. Energies are electronic, with no zero-point energy unless they say so. The slab is Ir120, with its lowest 60 atoms held, in a cell of 1.82 nm² by 27.5 Å, with a dipole correction. Its k-mesh is 2×2 shifted for structures and 2×2 shifted for energies, which are extrapolated from a Gaussian smearing of 0.2 eV. Each energy had a search for lower electronic states. rev-vdW-DF2's also tested for a magnet, and the other methods have spin only where it found one. Wavenumbers are with the slab held still, so by the reduced mass the stretch of a bond to one of its atoms is too low, by up to about half where that atom is much the lighter. Reactants and products are each at their lowest found, and apart, from runs that aren't among those timed here. Atoms count as bonded within 1.22 times the sum of their covalent radii plus 0.1 Å, and hollows of different stacking aren't told apart.", "search": "The learned potential PET-MAD began 18 scans and 40 guesses with the bonds half made, and refined the lowest, which it also tried at 24 other places. Another learned potential climbed from 32 copies of the lowest tops. DFT tried 2 of the lowest paths, and a lower one may exist. Moves between sites and conformers are taken to be faster than the step. One calculator jumped between all these structures, which is the likely cause of any warning on its trajectory's energy.", "known_errors": ["Against 15 barriers of small molecules on Ru, Rh, Ir and NiAl, derived from measurements (three are those of functionals that match molecular beams, one of them RPBE), the mean absolute error was 0.41 eV (46% of the mean size) in rev-vdW-DF2, 0.50 (55%) in r²SCAN+rVV10, 0.35 (39%) in optB88-vdW and 0.16 (18%) in RPBE. On average rev-vdW-DF2 put the 7 from the gas 0.56 eV (77%) too low, the 5 splittings on the surface 0.29 eV (31%) too low and the 3 recombinations 0.28 eV (22%) too high. In rev-vdW-DF2, 29 differences between them of over 0.2 eV (0.87 on average) were 58% off, and 86% had the right sign. So rev-vdW-DF2 missed our pass mark (0.2 eV and 25%, with differences under 50% off and 85% right in sign). RPBE met it. Trends between faces are barely tested. No measured case had a halogen, a precursor or a large ligand, or was on Mo or a silicide.", "A random 162 steps were searched again on PET-MAD alone, about three times as hard and from another seed. In rev-vdW-DF2 its top was over 0.1 eV lower (about 14% of a typical barrier) in 24, and that much higher in 11. Only 10 of the lower ones were converged saddles that lead to the products, and those were at most 0.5 eV lower.", "As a test of the program alone, VASP made r²SCAN+rVV10 single points on the same structures for 1099 steps of smaller fragments without spin. Its barriers differed from our DFT code's by a mean 0.004 eV (0.6% of their mean size), and by at most 0.03."], "outcome": "The top is a saddle that was converged on DFT's forces, with a negative curvature along its mode. DFT relaxations from its two sides gave the structures before and after it. Those could stop at 0.05 eV/Å, so either may be a shelf and no true minimum.", "top_above_the_reactants_eV": {"rev-vdW-DF2": 0.42, "r²SCAN+rVV10": 0.43, "optB88-vdW": 0.35, "RPBE": 0.45, "range": "0.10 eV, 24% of their mean size (0.08 eV without RPBE)"}, "reaction_energy_eV": {"rev-vdW-DF2": -1.34, "r²SCAN+rVV10": -1.33, "optB88-vdW": -1.33, "RPBE": -1.98, "range": "0.65 eV, 43% of their mean size (0.01 eV without RPBE)", "signs": "agree"}, "rates": {"about": "By transition-state theory, at kT/h over the highest in free energy of the top and the two sides, with no tunnelling, diffusion or count of equivalent paths. Where two fragments meet, a constant is per site, and is to be multiplied by both coverages. The adsorbate's atoms vibrate harmonically on a rigid slab, with imaginary modes and those under 50 cm⁻¹ raised to that, which understates the entropy of what is loosely bound.", "°C": [200, 300, 400], "forward": {"rev-vdW-DF2_zero_point_change_to_the_top_eV": -0.02, "rev-vdW-DF2_prefactor_over_the_top_at_300_°C_per_s": "6.2e+12", "log10_rate_constant_per_s": {"rev-vdW-DF2": [8.5, 9.3, 9.8], "r²SCAN+rVV10": [8.4, 9.2, 9.8], "optB88-vdW": [9.2, 9.9, 10.4], "RPBE": [8.2, 9.0, 9.6], "range": [1.0, 0.9, 0.8], "range_without_RPBE": [0.8, 0.7, 0.6]}}, "backward": {"rev-vdW-DF2_zero_point_change_to_the_top_eV": -0.02, "rev-vdW-DF2_prefactor_over_the_top_at_300_°C_per_s": "3.6e+11", "log10_rate_constant_per_s": {"rev-vdW-DF2": [-6.9, -3.7, -1.5], "r²SCAN+rVV10": [-6.9, -3.7, -1.4], "optB88-vdW": [-6.1, -3.1, -0.9], "RPBE": [-14.1, -9.6, -6.5], "range": [8.0, 6.5, 5.6], "range_without_RPBE": [0.8, 0.6, 0.6]}}}, "in_rev-vdW-DF2": {"apart": {"CF3C(O)2CHC(CF3)O*": "O to 1 Ir (×3); C to 1 Ir (×2)", "CHC(CF3)O*": "C to 2 Ir; O to 1 Ir", "CF3C(O)O*": "O to 1 Ir (×2)"}, "along_the_path": {"before": {"eV_against_the_top_on_the_structures_mesh": -0.17, "parting_C3–C5_Å": 1.62, "bonded": "O to 1 Ir (×3); C to 1 Ir"}, "top": {"eV_against_the_top_on_the_structures_mesh": 0.0, "parting_C3–C5_Å": 2.01, "bonded": "O to 1 Ir (×3); C to 1 Ir"}, "after": {"eV_against_the_top_on_the_structures_mesh": -1.04, "parting_C3–C5_Å": 4.35, "bonded": "O to 1 Ir (×3); C to 2 Ir"}}, "at_the_top": {"bonds_to_the_slab_Å": {"O1–Ir(s)": [2.1], "C3–Ir(s)": [2.09], "O6–Ir(s)": [1.99], "O7–Ir(s)": [1.99]}, "own_bonds_Å": {"O1–C2": 1.28, "C2–C3": 1.42, "C5–O6": 1.33, "C5–O7": 1.32, "C5–C8": 1.55, "C8–F9": 1.35, "C8–F10": 1.35, "C8–F11": 1.35, "C2–C12": 1.54, "C12–F13": 1.34, "C12–F14": 1.34, "C12–F15": 1.38}, "bader_charge_e": -1.2, "bader_charges_e": {"O1": -1.02, "C2": 0.77, "C3": -0.17, "C5": 1.32, "O6": -1.0, "O7": -1.0, "C8": 1.8, "F9": -0.63, "F10": -0.62, "F11": -0.61, "C12": 1.76, "F13": -0.61, "F14": -0.62, "F15": -0.63}, "work_function_eV": {"clean": 5.53, "with_it": 5.89}, "d_band_centre_of_the_bonded_atoms_when_clean_eV": -2.1, "largest_move_of_a_slab_atom_Å": 0.15, "wavenumbers_cm-1": "372i 49 51 63 73 86 115 126 152 172 181 195 208 265 270 325 345 371 478 485 506 514 522 537 613 624 631 684 698 704 794 811 912 999 1060 1072 1113 1129 1153 1164 1169 1244 1305 1414 3045", "structure_Å": "O1 0.00 0.00 1.32; C2 -0.50 1.05 1.85; C3 -0.27 2.39 1.45; H4 -0.92 3.13 1.91; C5 1.46 2.88 2.35; O6 2.30 1.92 1.97; O7 1.64 4.13 1.95; C8 1.25 2.87 3.89; F9 0.99 1.62 4.34; F10 0.24 3.68 4.25; F11 2.37 3.30 4.49; C12 -1.44 0.69 3.03; F13 -0.91 -0.24 3.84; F14 -1.79 1.76 3.76; F15 -2.60 0.16 2.53; Ir(s) 0.72 -0.01 -0.65; Ir(s) 0.16 2.67 -0.58; Ir(s) 2.68 1.74 0.03; Ir(s) 2.04 4.50 0.04"}}, "notes": ["Whatever has over nine atoms other than H is in a wider cell than the rest. Each energy is taken against its own cell's clean slab."], "run_times": ["a search for a fragment's poses with the learned potential PET-MAD (135 atoms): 2,243 s on 16 vCPUs (Intel Xeon).", "a search for a step's saddles with the learned potential PET-MAD (135 atoms): 1,614 s on 16 vCPUs (Intel Xeon).", "rev-vdW-DF2 search for a saddle and its ends in our DFT code, with the learned potential PET-MAD choosing the steps (135 atoms): 1,882 s on 16 vCPUs (AMD EPYC).", "rev-vdW-DF2 relaxation of a slab in our DFT code (120 atoms): 117 s on 16 vCPUs (AMD EPYC).", "rev-vdW-DF2 single point on a slab in our DFT code, with a search for lower electronic states, 3 runs (120 to 135 atoms): 104 to 699 s each on 16 vCPUs (AMD EPYC, Intel Xeon).", "r²SCAN+rVV10 single point on a slab in our DFT code, with a search for lower electronic states, 2 runs (120 to 135 atoms): 311 to 329 s each on 16 vCPUs (AMD EPYC).", "optB88-vdW single point on a slab in our DFT code, with a search for lower electronic states, 2 runs (120 to 135 atoms): 120 to 258 s each on 16 vCPUs (AMD EPYC, Intel Xeon).", "RPBE single point on a slab in our DFT code, with a search for lower electronic states, 2 runs (120 to 135 atoms): 76 to 119 s each on 16 vCPUs (AMD EPYC).", "searches for saddles and their ends with a learned potential, and not DFT (135 atoms): 30 s on one shared H100.", "rev-vdW-DF2 force constants of an adsorbate by finite differences in our DFT code, 3 runs (135 atoms): 1,440 to 4,219 s each on 16 vCPUs (AMD EPYC, Intel Xeon)."]}